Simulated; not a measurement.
{"material": "amorphous Al₀.₇Ta₀.₃O₁.₈ on SiGe₃", "family": "amorphous insulators on silicon, germanium and other cubic channels", "design": {"channel": "SiGe3", "host": "Al", "guest": "Ta", "share": 0.3, "nitrogen": 0}, "what": "one cell of amorphous Al₀.₇Ta₀.₃O₁.₈", "formula": "Al28Ta12O72", "method": "Quenched from the melt with the learned potential PET-MAD, which also gave the vibrations, and relaxed with its cell in r²SCAN (our DFT code). The gap with vibrations is from one snapshot, so its difference from the gap at rest is noisy. A gap is at Γ. It passes over one filled level for every 20 anions, and up to as many empty ones that are spread over fewer than ten atoms. The number of empty levels that are passed over is 4 in r²SCAN, 3 in HSE06, and in dielectric-dependent PBE0 3 at rest and 4 in the snapshot. So those four gaps may not all end on the same level. With 3 empty levels passed over in each, and the same filled ones, the gaps would be 4.38, 5.57, 7.01 and 6.67 eV. Our DFT code is version 0.2.0, and VASP is version 6.6.1, in our patched build r10. PET-MAD gives forces in two ways, as the gradient of its energy and by a quicker direct prediction, which needn't agree with it. This cell was quenched with the gradient, and the glasses in the method's own check against measurements with the direct forces. The optical permittivity is from r²SCAN in VASP.", "check_against_measurements": {"summary": "This method failed its check, against internal photoemission from one group on 12 channels and photoemission from seven groups on silicon. Between channels, a change in the insulator's conduction edge over the channel's valence edge was 0.68 eV off (root mean square), where 0.5 was allowed and predicting no change gives 0.70. A change of insulator was 0.69 eV off for electrons, against 0.64, and 0.87 for holes, against 0.92. Without silica, both were about twice as far off as predicting no change. Against internal photoemission, the conduction edges of insulators other than silica lay 0.5 eV too low on silicon, on average, and 0.5 eV too high on germanium. Barriers for holes were 0.7 eV too high on average, and Al₂O₃'s and HfO₂'s on silicon 0.9 to 2.3 eV too high. Nine of the alloy channels weren't compared, SiGe among them. The channel's gap, which the barrier for electrons subtracts, is unchecked, as are the density, the permittivity and the bonds.", "properties": {}}, "caveats": ["By our own rule, a cell is partly crystallised if its cations' strongest Bragg peak is over half a perfect crystal's. Glassy ones have 0.15 to 0.4 of it, and some lie between.", "The hybrid's gaps of these glasses can miss those of real films by about 2 eV either way. Silica's is 9.9 eV against a measured 8.9 (Afanas'ev and Stesmans, 2000)."], "quench_ps": 14.1, "partly_crystallised": false, "density_g_cm3": 4.67, "optical_permittivity_zz": 3.17, "gap_ev": {"r2scan": 4.639, "hse06": 5.574, "dielectric_dependent_pbe0": 7.006, "dielectric_dependent_pbe0_with_vibrations": 6.935}, "cations": {"Al": {"anions_around": 4.5, "median_bond_angstrom": 1.801}, "Ta": {"anions_around": 5.667, "median_bond_angstrom": 1.956}}, "largest_force_left_ev_angstrom": 0.03, "structure_from_learned_potential": {"lattice_angstrom": [[11.323, 0.0, 0.0], [0.0, 11.323, 0.0], [0.0, 0.0, 11.323]], "sites_fractional": [["O", 0.0869, 0.2031, 0.6463], ["O", 0.3151, 0.7483, 0.1685], ["O", 0.5115, 0.2525, 0.6549], ["Al", 0.5785, 0.115, 0.6269], ["O", 0.2187, 0.227, 0.8454], ["Ta", 0.9464, 0.2946, 0.1262], ["Al", 0.8711, 0.9144, 0.7635], ["O", 0.9556, 0.7279, 0.5276], ["Ta", 0.2241, 0.2178, 0.2559], ["O", 0.5152, 0.4525, 0.7307], ["O", 0.6167, 0.0681, 0.0789], ["O", 0.3898, 0.8277, 0.5853], ["O", 0.7654, 0.6808, 0.4437], ["O", 0.4254, 0.9132, 0.3447], ["O", 0.396, 0.514, 0.104], ["Ta", 0.6155, 0.5811, 0.4453], ["Al", 0.4647, 0.1126, 0.1063], ["Ta", 0.5965, 0.9809, 0.3657], ["O", 0.939, 0.9667, 0.634], ["Ta", 0.8994, 0.8019, 0.0899], ["O", 0.2248, 0.5746, 0.7407], ["Al", 0.4392, 0.9902, 0.866], ["Al", 0.336, 0.9047, 0.2148], ["Al", 0.3962, 0.7924, 0.4382], ["O", 0.0058, 0.0893, 0.8913], ["O", 0.9281, 0.821, 0.8829], ["O", 0.8984, 0.261, 0.7289], ["O", 0.4666, 0.6826, 0.7366], ["Al", 0.3925, 0.9741, 0.633], ["O", 0.4383, 0.9477, 0.1089], ["O", 0.2914, 0.3548, 0.5974], ["O", 0.052, 0.7506, 0.341], ["Al", 0.0441, 0.565, 0.0732], ["O", 0.696, 0.4999, 0.3203], ["O", 0.3982, 0.1111, 0.9612], ["O", 0.6665, 0.6049, 0.6092], ["Ta", 0.8599, 0.6665, 0.8399], ["O", 0.5375, 0.2606, 0.1317], ["Al", 0.7769, 0.1686, 0.7612], ["O", 0.7317, 0.111, 0.6223], ["O", 0.146, 0.5635, 0.2179], ["Al", 0.0975, 0.4609, 0.3649], ["O", 0.6886, 0.613, 0.8521], ["O", 0.5075, 0.6914, 0.4017], ["O", 0.1769, 0.7758, 0.6483], ["Ta", 0.8382, 0.414, 0.3471], ["Al", 0.2522, 0.4577, 0.1403], ["Al", 0.5845, 0.5888, 0.7383], ["Al", 0.3961, 0.6708, 0.0595], ["O", 0.0506, 0.7235, 0.1015], ["O", 0.7368, 0.9427, 0.4469], ["O", 0.5485, 0.8945, 0.9145], ["Ta", 0.8774, 0.0256, 0.4942], ["O", 0.4441, 0.3394, 0.9217], ["Al", 0.4459, 0.3827, 0.6028], ["Al", 0.222, 0.2038, 0.568], ["O", 0.9715, 0.9836, 0.3634], ["O", 0.8329, 0.1672, 0.0706], ["O", 0.913, 0.1805, 0.4775], ["O", 0.6257, 0.8747, 0.2391], ["O", 0.1668, 0.5638, 0.4973], ["O", 0.001, 0.3454, 0.289], ["O", 0.0191, 0.2981, 0.9789], ["O", 0.7957, 0.7857, 0.7133], ["Al", 0.9566, 0.2908, 0.5787], ["Al", 0.6858, 0.1917, 0.1581], ["O", 0.1728, 0.4991, 0.0054], ["O", 0.9309, 0.4607, 0.1103], ["O", 0.8274, 0.3797, 0.502], ["O", 0.2039, 0.1867, 0.4118], ["O", 0.5029, 0.0336, 0.7334], ["Ta", 0.0565, 0.2279, 0.8177], ["O", 0.3303, 0.9051, 0.7916], ["Al", 0.131, 0.5187, 0.8551], ["O", 0.3222, 0.7007, 0.9232], ["Ta", 0.1256, 0.7232, 0.5036], ["O", 0.9682, 0.9613, 0.1014], ["O", 0.6395, 0.1201, 0.2972], ["Ta", 0.3174, 0.7372, 0.7605], ["O", 0.2958, 0.0827, 0.6079], ["O", 0.0669, 0.386, 0.5141], ["O", 0.0782, 0.1553, 0.1884], ["O", 0.2754, 0.3015, 0.0922], ["Al", 0.3218, 0.2467, 0.9514], ["O", 0.2335, 0.3857, 0.2908], ["O", 0.0885, 0.4055, 0.7593], ["Al", 0.5017, 0.3964, 0.0612], ["O", 0.6313, 0.4682, 0.0413], ["Al", 0.9044, 0.7015, 0.3695], ["O", 0.7718, 0.91, 0.0325], ["O", 0.6712, 0.2454, 0.8376], ["O", 0.5123, 0.4586, 0.4878], ["O", 0.7887, 0.2993, 0.225], ["O", 0.8082, 0.6695, 0.0212], ["Al", 0.88, 0.0422, 0.9827], ["Al", 0.1664, 0.7361, 0.2328], ["Al", 0.8156, 0.6806, 0.5957], ["Al", 0.1671, 0.4543, 0.6253], ["O", 0.2536, 0.7565, 0.393], ["Al", 0.0502, 0.0004, 0.2303], ["O", 0.9466, 0.546, 0.3565], ["O", 0.887, 0.584, 0.7021], ["O", 0.553, 0.7112, 0.0596], ["O", 0.8502, 0.7696, 0.2373], ["O", 0.8036, 0.0328, 0.8396], ["Ta", 0.6046, 0.895, 0.0681], ["Al", 0.5453, 0.3156, 0.802], ["O", 0.3508, 0.1183, 0.2193], ["O", 0.5178, 0.0302, 0.5121], ["Al", 0.6622, 0.6092, 0.0104], ["O", 0.1802, 0.9157, 0.2235], ["O", 0.9989, 0.59, 0.9094]]}, "structure_after_r2scan": {"lattice_angstrom": [[11.289, -0.064, 0.122], [-0.064, 11.497, -0.083], [0.122, -0.083, 11.177]], "sites_fractional": [["O", 0.0874, 0.2044, 0.6422], ["O", 0.3152, 0.7484, 0.1657], ["O", 0.5139, 0.2548, 0.6506], ["Al", 0.5778, 0.1167, 0.6273], ["O", 0.2227, 0.2277, 0.8397], ["Ta", 0.9455, 0.2956, 0.1279], ["Al", 0.8725, 0.9094, 0.7634], ["O", 0.9554, 0.7236, 0.5304], ["Ta", 0.2239, 0.2233, 0.2558], ["O", 0.5174, 0.4508, 0.7347], ["O", 0.6168, 0.069, 0.0759], ["O", 0.389, 0.83, 0.5857], ["O", 0.7641, 0.6838, 0.444], ["O", 0.4231, 0.9125, 0.3438], ["O", 0.3957, 0.5146, 0.1031], ["Ta", 0.6132, 0.5849, 0.4448], ["Al", 0.465, 0.1148, 0.1059], ["Ta", 0.5952, 0.9826, 0.3633], ["O", 0.9374, 0.9639, 0.6313], ["Ta", 0.9025, 0.8035, 0.0898], ["O", 0.2241, 0.5733, 0.7383], ["Al", 0.4372, 0.9898, 0.8689], ["Al", 0.3359, 0.9012, 0.213], ["Al", 0.3963, 0.7925, 0.4366], ["O", 0.0097, 0.0897, 0.8907], ["O", 0.9317, 0.8186, 0.8819], ["O", 0.8988, 0.2564, 0.7316], ["O", 0.4645, 0.6788, 0.7277], ["Al", 0.3907, 0.9755, 0.6327], ["O", 0.4371, 0.9514, 0.1069], ["O", 0.2923, 0.3535, 0.5983], ["O", 0.0532, 0.751, 0.3433], ["Al", 0.0424, 0.5649, 0.0761], ["O", 0.6964, 0.5001, 0.3218], ["O", 0.3957, 0.1121, 0.9623], ["O", 0.6666, 0.6015, 0.6097], ["Ta", 0.8606, 0.6648, 0.8405], ["O", 0.5399, 0.2615, 0.1307], ["Al", 0.7782, 0.1623, 0.7637], ["O", 0.7317, 0.1064, 0.6229], ["O", 0.1447, 0.565, 0.2185], ["Al", 0.0971, 0.4633, 0.367], ["O", 0.6862, 0.6143, 0.8536], ["O", 0.5086, 0.6948, 0.3993], ["O", 0.1746, 0.7734, 0.6529], ["Ta", 0.8372, 0.4155, 0.3489], ["Al", 0.2502, 0.459, 0.1398], ["Al", 0.5823, 0.5881, 0.7403], ["Al", 0.3972, 0.6682, 0.0579], ["O", 0.0515, 0.7226, 0.102], ["O", 0.7349, 0.945, 0.4423], ["O", 0.5494, 0.896, 0.9088], ["Ta", 0.8753, 0.0267, 0.4944], ["O", 0.4465, 0.3373, 0.9229], ["Al", 0.4468, 0.3838, 0.6048], ["Al", 0.2271, 0.2029, 0.5701], ["O", 0.9713, 0.9838, 0.3616], ["O", 0.8345, 0.165, 0.072], ["O", 0.9131, 0.1795, 0.4771], ["O", 0.624, 0.8762, 0.2348], ["O", 0.1663, 0.5637, 0.4966], ["O", 0.0018, 0.3465, 0.2889], ["O", 0.0213, 0.297, 0.9798], ["O", 0.7964, 0.7814, 0.716], ["Al", 0.9567, 0.2897, 0.5787], ["Al", 0.6857, 0.192, 0.1569], ["O", 0.171, 0.4987, 0.0053], ["O", 0.9288, 0.4596, 0.1138], ["O", 0.8259, 0.377, 0.5038], ["O", 0.2067, 0.1923, 0.4136], ["O", 0.4976, 0.0387, 0.7345], ["Ta", 0.0593, 0.2267, 0.8163], ["O", 0.3295, 0.9026, 0.796], ["Al", 0.1304, 0.5178, 0.855], ["O", 0.3243, 0.6976, 0.922], ["Ta", 0.1258, 0.7207, 0.5051], ["O", 0.9721, 0.9609, 0.0994], ["O", 0.6386, 0.1211, 0.2971], ["Ta", 0.3171, 0.7375, 0.7593], ["O", 0.2919, 0.0791, 0.6071], ["O", 0.0648, 0.3884, 0.5152], ["O", 0.0798, 0.1546, 0.1904], ["O", 0.2728, 0.3047, 0.091], ["Al", 0.3222, 0.246, 0.9499], ["O", 0.2317, 0.3904, 0.2916], ["O", 0.0885, 0.4035, 0.7605], ["Al", 0.5031, 0.3959, 0.0626], ["O", 0.6313, 0.4717, 0.0437], ["Al", 0.9056, 0.7016, 0.3706], ["O", 0.7744, 0.9106, 0.0336], ["O", 0.6685, 0.2387, 0.8364], ["O", 0.5072, 0.4656, 0.4896], ["O", 0.7867, 0.3006, 0.2259], ["O", 0.8074, 0.672, 0.0237], ["Al", 0.8838, 0.0409, 0.9837], ["Al", 0.1662, 0.7351, 0.2317], ["Al", 0.814, 0.6765, 0.5965], ["Al", 0.1675, 0.4535, 0.6242], ["O", 0.2549, 0.7526, 0.3919], ["Al", 0.0542, 0.0018, 0.2284], ["O", 0.9459, 0.5466, 0.3595], ["O", 0.8836, 0.5804, 0.7016], ["O", 0.5519, 0.714, 0.0573], ["O", 0.8531, 0.7723, 0.2398], ["O", 0.8071, 0.0291, 0.8404], ["Ta", 0.6049, 0.8979, 0.0633], ["Al", 0.5485, 0.315, 0.8009], ["O", 0.3514, 0.1268, 0.2204], ["O", 0.5156, 0.0308, 0.5126], ["Al", 0.6614, 0.6111, 0.0134], ["O", 0.1811, 0.9149, 0.223], ["O", 0.9987, 0.5901, 0.9107]]}, "run_times": ["r²SCAN and HSE06 on the channel's crystal in our DFT code (8 atoms): 227 s on 16 vCPUs (AMD EPYC).", "melt and quench of the insulator on the channel with PET-MAD, 10 runs (244 atoms): 523 to 1,383 s each on 16 vCPUs (Intel Xeon).", "r²SCAN relaxation of the stack in our DFT code, 10 runs (244 atoms): 176 to 555 s each on 16 vCPUs (AMD EPYC, Intel Xeon).", "melt, quench and vibrations of the glass with PET-MAD, on its energy's gradient, 6 runs (112 atoms): 3,404 to 3,529 s each on 4 vCPUs (AMD EPYC).", "r²SCAN relaxation of the glass in our DFT code, 6 runs (112 atoms): 133 to 341 s each on 16 vCPUs (AMD EPYC, Intel Xeon).", "levels of the glass in our DFT code, once with HSE06 and twice with dielectric-dependent PBE0, 6 runs (112 atoms): 190 to 817 s each on 16 vCPUs (AMD EPYC, Intel Xeon)."]}